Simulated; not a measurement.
{"formula": "MgAg2Al", "space_group": "P4/mmm", "property": "orbital make-up of the electronic states", "method": {"name": "r²SCAN, with Löwdin's projections of the states", "program": "our DFT code", "known_error": "In our tests on 61 crystals, our DFT code and VASP agreed within 0.05 eV on a centre and 1 point on a share nine times in ten, but another choice of orbitals often changes a share by 10 to 60% of itself, and typically moves a centre by 0.1 eV, or by 0.3 for an early metal's d and 0.7 for a metal's p."}, "notes": ["Our DFT code projects the states on free atoms' orbitals, made orthogonal by Löwdin's method, and our own script averages over energy, so counts and shares are approximate.", "A shell's centre is the mean energy of the middle 80% of its filled states, over all its element's atoms, and its marks are the means around their 10% and 90% points. Its count includes its share of the bonds, so a formally empty shell has one too.", "Energies are from the Fermi level, and states are counted down to −12 eV, or −17 for Al 3p. A shell may have gaps between its marks, so its centre is a mean and needn't be a level. Weight in a distant band can pull a mark far out, and the centre too.", "Densities of states are of both spins, and are converged to about 5%, except beside narrow peaks and in dips. Those at the Fermi level are averaged over about 0.1 eV, so beside a steep edge they take in its tail."], "caution": "Some of these results are doubtful; see the notes after them.", "structure": {"cell": {"a": 3.197, "c": 6.641}, "sites": [["Mg", "1a", 0, 0, 0], ["Ag", "2h", 0.5, 0.5, 0.266], ["Al", "1b", 0, 0, 0.5]], "relaxed_in": "r²SCAN", "starting_structure": "a calculated one from the Open Quantum Materials Database"}, "values": {"filled_shells": {"Ag 4d": {"electrons_per_atom": 9.8, "centre_eV": -5.96, "lower_mark_eV": -6.9, "upper_mark_eV": -4.9}, "Al 3p": {"electrons_per_atom": 2.7, "centre_eV": -3.98, "lower_mark_eV": -7.7, "upper_mark_eV": -0.9}}, "states_at_the_fermi_level_per_eV_per_atom": 0.2, "mean_states_per_eV_per_atom_in_ranges_from_the_fermi_level": {"−1.5 to 0 eV": 0.24, "−0.3 to 0 eV": 0.21, "0 to 0.3 eV": 0.21, "0 to 1.5 eV": 0.27}, "shares_at_the_fermi_level_percent": {"Al 3p": 33, "Ag 4d": 7, "the rest": 59}, "states_at_the_fermi_level_per_eV_per_atom_of_its_element": {"Ag 4d": 0.03, "Al 3p": 0.27}}, "ground_state": {"method": "r²SCAN", "program": "our DFT code", "energy_above_hull_meV_per_atom": 36, "magnetic_order": "none"}, "notes_on_the_results": {"notes": ["Within 1.5 eV of the Fermi level the density of states, per eV and atom and averaged over about 0.1 eV, is highest (0.35) at the upper end of that range. Within 1.5 eV of the Fermi level it is lowest (0.20) at +0.05 eV.", "The rest of the states lies in shells that aren't named, such as most elements' outer s, or in no orbital, as between the atoms. At the Fermi level it is so large that the named shells are a poor description. Most metals' empty p shells aren't projected on, so their neighbours' counts and shares take in part of that weight.", "The remaining notes are on the crystal's structure and ground state.", "The crystal lies 36 meV per atom above another structure of this formula, one from the Materials Project in space group Fm-3m."]}, "run_times": {"this_property": ["Our DFT code, r²SCAN single point with density of states (4 atoms, 726 k-points, 4,410-point k-mesh for the density of states): 26 s on 4 vCPUs (Intel Xeon)."]}}